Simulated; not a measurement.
{"formula": "Sc8C4N", "space_group": "R-3m", "property": "surface energy and work function", "of": {"face": "(0 0 0 1)", "terminations": ["3 Sc, with Sc at 0.08 Å beneath it as cut", "N, with 3 Sc at 1.45 Å beneath it as cut"]}, "method": {"name": "r²SCAN on a slab", "program": "dft", "known_error": "In our r²SCAN tests on four faces of Fe and Ni, work functions were 0.25 to 1.0 eV too low, and Fe's mean surface energy matched measurement; other magnets' are untested."}, "notes": ["The slab was started in the crystal's magnetic order, and no other was tried at the face.", "The surface stress is rough: in our test on one face of a metal, it went from 0.8 to 1.9 N/m with the mesh and the thickness.", "The cut breaks 31.6 Sc–Sc (3.43 to 3.57 Å) and 7.9 Sc–N (2.34 Å) bonds per nm², for the two new faces together.", "The slab's two sides differ, so its energy and stress are their means, and any pair of numbers is in the order of the terminations.", "The slab is bare and stoichiometric. A learned potential (PET-OMat) chose its cut and starting positions, from which r²SCAN relaxed it, with its middle held. A reconstruction may have been missed, and no other thickness was tried.", "The remaining notes are on the crystal's structure and ground state.", "r²SCAN can give a metal moments that are too large, or that the real one lacks, and can choose the wrong order."], "structure": {"cell": {"a": 6.624, "c": 16.251}, "sites": [["Sc", "6c", 0, 0, 0.2607], ["Sc", "18h", 0.1608, 0.8392, 0.589], ["C", "3a", 0, 0, 0], ["C", "9e", 0.5, 0, 0], ["N", "3b", 0, 0, 0.5]], "relaxed_in": "r²SCAN", "starting_structure": "a calculated one from the Alexandria database", "slab": {"atoms": 26, "thickness_A": 10.8, "surface_cell": {"a": 6.62, "b": 6.62, "gamma": 120.0}}}, "values": {"mean_surface_energy_J_per_m2": 1.42, "work_function_eV": [4.2, 3.89], "mean_tensile_surface_stress_averaged_over_directions_N_per_m": -1.1, "outer_atoms_move_out_from_slab_middle_A": [{"Sc": -0.06}, {"N": -0.46}]}, "ground_state": {"method": "r²SCAN", "program": "dft", "energy_above_hull_meV_per_atom": 36, "magnetic_order": "ferromagnetic", "kind_of_order_is_decided_in_this_method": false}, "notes_on_the_results": {"notes": ["Another cut of this face gives 1.35 J/m²."]}, "run_times": {"this_property": ["The learned potential PET-OMat, first guess at the structure, which DFT may not use (13 atoms): 8 s on 4 vCPUs (AMD EPYC).", "The learned potential PET-OMat, screening and relaxations of candidate slabs, 3 runs (at most 96 atoms): from 71 s (1 face) to 3.2 min (13 faces) on 16 vCPUs (AMD EPYC), summing to 6.6 min.", "r²SCAN relaxation in a fixed cell, 4 runs (spin-polarised, cell with vacuum, 6 steps): from 54 s (26 atoms, 36 k-points) to 4.6 min (52 atoms, 24 k-points) on 16 vCPUs (AMD EPYC), summing to 10 min.", "r²SCAN single point, 8 runs (spin-polarised): from 55 s (13 atoms, 972 k-points) to 3.6 min (26 atoms, 540 k-points) on 16 vCPUs (AMD EPYC), summing to 17 min.", "Together these used 9.0 vCPU-hours.", "These runs were for 4 cuts of its faces together."]}}